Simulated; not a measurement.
{"material": "amorphous Ge₂₀Te₈₀", "family": "selector and phase-change alloys", "design": {"base": "Te", "second": "Ge", "second_percent": 20, "third": null, "third_percent": 0, "fourth": null, "fourth_percent": 0}, "nominal_atomic_percent": {"Ge": 20.0, "Te": 80.0}, "method": "One cell of this glass, which learned potentials quenched from the melt and DFT then relaxed. One cell's values scatter about the glass's. The melts were cooled under a load, which was chosen to bring six trial glasses near their measured densities. So fast a quench leaves more disorder than a real glass has, and the composition may really crystallise or unmix. VASP then calculated the cells in r²SCAN+rVV10 at one k-point, without spin. A cell counts as relaxed if no force is over 0.15 eV/Å. A learned potential proposes how the ions follow a strain or a field, and directions in which it slides are pinned. That can leave one cell's modulus a fifth too high. The moduli are Voigt's averages, an upper bound. Neighbours are counted within 0.4 Å of the sum of their covalent radii but not across four-membered rings, and their means are over the atoms. The mean bond length averages each kind of bond's median. The formation energy is from the elements' crystals and molecules, whose runs had their own cutoff and k-meshes, with no correction. The electrons' responses are plain r²SCAN's. The spectrum is of independent electrons on a finer mesh, with the empty bands raised by HSE06's shift. Tauc's line is fitted where α is 100,000 to 400,000 per cm. The index is at 1550 nm, from that spectrum alone. The index leaves out the defects' absorption, below the Tauc gap or under 0.25 eV in r²SCAN. A nearly gapless cell's index can be a fifth from the others'.", "check_against_measurements": {"summary": "Against measurements on chalcogenide films and glasses, this method's mean error, and its root-mean-square error in a change, were: density 3% low and 4% (32 cases, and 1 with no value); Young's modulus 14% low and 20% (32 cases); index 7% high and 11% (18 cases); dielectric constant κ 4% high and 24% (8 cases, and 2 with no value); Tauc gap 22% low and 29% (27 cases). Over amorphous materials of all sorts, they were 1% high and 2% for 50 bond lengths, and 1% high and 13% for 53 coordination numbers. Between like materials the Tauc gap did no better than predicting no change. There were too few cases to judge dielectric constant κ. No formation energy or thermal conductivity was compared.", "properties": {"density": {"bar": "met", "least_change_taken_as_resolved": "10%"}, "Young's modulus": {"bar": "missed, with an error in a change of 20%, against a bar of 13% and 44% for predicting no change", "least_change_taken_as_resolved": "22%"}, "refractive index": {"bar": "missed, with an error in a change of 11%, against a bar of 3.5% and 22% for predicting no change", "least_change_taken_as_resolved": "13%"}, "mean bond length": {"bar": "missed, with an error in a change of 2.7% among films, against a bar of 2% and 22% for predicting no change", "least_change_taken_as_resolved": "4%"}, "mean coordination number": {"bar": "missed, with an error in a change of 13% (15% among films), against a bar of 10% and 69% for predicting no change", "least_change_taken_as_resolved": "17%"}}, "failed": {"Tauc gap, between like materials": "an error in a change of 29%, against a bar of 9% and 24% for predicting no change"}}, "atoms_in_the_cell": {"Ge": 20, "Te": 80}, "density_g_per_cm3": 5.439, "youngs_modulus_gpa": 18.834, "mean_coordination": 2.56, "mean_bond_length_angstrom": 2.731, "formation_energy_ev_per_atom": 0.077, "refractive_index": 4.433, "tauc_gap_ev": 0.661, "bulk_modulus_gpa": 16.578, "shear_modulus_gpa": 7.185, "hse06_gap_between_levels_at_gamma_ev": 0.488, "failures": ["It gave no response to a field. Its gap in r²SCAN is under 0.25 eV, which is too narrow for a finite field."], "structure_from_the_learned_potential": {"cubic_cell_side_angstrom": 15.081, "positions_angstrom": {"Ge": [[11.963, 10.825, 11.522], [10.244, 7.268, 10.918], [14.993, 3.53, 9.967], [12.379, 7.385, 3.996], [11.677, 5.227, 10.483], [2.354, 9.15, 0.428], [3.507, 10.594, 9.143], [11.795, 13.207, 6.924], [15.021, 14.251, 4.879], [7.035, 5.35, 9.81], [5.784, 8.104, 2.452], [7.645, 13.449, 7.326], [9.042, 12.813, 13.486], [0.292, 2.9, 5.818], [7.092, 6.9, 13.057], [6.059, 5.848, 1.393], [9.947, 6.851, 0.821], [9.127, 0.878, 0.296], [6.055, 0.268, 13.607], [8.514, 3.932, 6.316]], "Te": [[10.897, 2.755, 9.745], [10.427, 12.091, 0.52], [4.724, 2.347, 10.77], [9.442, 2.089, 4.783], [2.857, 6.027, 11.116], [14.735, 7.86, 2.986], [1.358, 12.116, 5.269], [12.532, 4.405, 12.838], [3.605, 13.602, 6.061], [7.183, 7.939, 4.658], [4.931, 14.609, 9.766], [6.401, 11.955, 9.106], [12.192, 6.579, 14.535], [0.952, 8.495, 6.66], [14.568, 1.523, 2.004], [3.179, 8.139, 2.748], [9.878, 0.134, 12.94], [4.566, 14.135, 2.84], [1.14, 5.139, 4.835], [12.391, 8.787, 10.034], [11.41, 12.153, 4.582], [13.635, 0.07, 7.02], [4.819, 8.134, 9.486], [13.642, 11.75, 8.141], [10.759, 2.788, 0.846], [2.598, 3.678, 0.558], [6.755, 1.85, 0.436], [3.652, 9.633, 6.33], [4.863, 6.857, 5.946], [4.416, 11.423, 2.984], [1.418, 3.835, 12.064], [12.95, 1.45, 14.813], [8.401, 4.895, 12.131], [8.105, 3.104, 8.747], [14.07, 10.603, 2.875], [13.842, 5.581, 8.958], [4.23, 9.316, 13.589], [8.472, 8.537, 14.55], [6.466, 12.798, 13.932], [0.819, 10.885, 12.432], [9.406, 11.276, 11.467], [1.567, 1.163, 4.352], [6.589, 10.023, 6.854], [3.576, 0.887, 13.19], [0.164, 4.303, 1.749], [7.254, 1.183, 11.469], [9.132, 14.02, 2.07], [7.027, 0.609, 4.153], [13.075, 10.418, 13.853], [6.595, 10.399, 1.512], [4.501, 4.051, 2.558], [8.794, 7.172, 8.61], [11.927, 4.854, 3.811], [7.585, 12.028, 5.152], [12.811, 2.524, 5.745], [1.056, 11.339, 1.121], [6.101, 0.436, 6.848], [13.09, 12.996, 10.522], [2.561, 13.53, 8.715], [0.771, 7.783, 12.013], [2.298, 5.815, 7.344], [12.449, 8.51, 6.416], [0.611, 13.798, 13.049], [1.329, 2.17, 8.179], [4.908, 5.967, 14.141], [13.135, 13.261, 14.27], [10.223, 5.88, 6.483], [10.191, 10.121, 6.167], [9.886, 14.355, 8.279], [0.944, 9.578, 9.228], [13.497, 13.842, 2.847], [3.912, 3.296, 7.229], [0.626, 7.319, 14.735], [6.041, 4.22, 5.399], [10.524, 8.644, 2.646], [8.468, 4.993, 2.004], [13.403, 1.754, 10.929], [2.534, 14.029, 0.066], [3.558, 11.498, 11.965], [6.722, 8.848, 11.328]]}}, "structure_relaxed_by_dft": {"cubic_cell_side_angstrom": 15.269, "positions_angstrom": {"Ge": [[12.201, 10.993, 11.575], [10.383, 7.378, 11.084], [15.182, 3.613, 10.06], [12.487, 7.559, 4.073], [11.797, 5.274, 10.717], [2.496, 9.038, 0.483], [3.542, 10.857, 9.216], [12.037, 13.248, 6.908], [15.263, 14.48, 4.873], [7.166, 5.44, 9.803], [5.815, 8.256, 2.519], [7.825, 13.53, 7.359], [9.138, 12.906, 13.51], [0.223, 2.976, 5.85], [7.209, 7.067, 13.221], [6.131, 6.065, 1.345], [10.011, 7.008, 0.811], [9.258, 0.695, 0.425], [6.147, 0.184, 13.755], [8.613, 4.012, 6.414]], "Te": [[11.079, 2.791, 10.007], [10.456, 12.076, 0.371], [4.918, 2.278, 10.894], [9.542, 2.175, 4.793], [2.595, 6.542, 11.242], [14.874, 8.047, 3.124], [1.45, 12.367, 5.391], [12.702, 4.561, 13.111], [3.74, 13.875, 6.063], [7.275, 8.011, 4.685], [5.075, 14.766, 9.869], [6.6, 12.087, 9.183], [12.294, 6.73, 14.833], [0.922, 8.544, 7.064], [14.932, 1.616, 1.89], [3.22, 8.152, 2.908], [9.992, 0.097, 13.215], [4.454, 14.272, 2.903], [1.128, 5.292, 5.067], [12.603, 8.86, 10.211], [11.656, 12.184, 4.554], [13.779, 0.051, 6.966], [5.043, 8.406, 9.384], [13.903, 11.807, 8.171], [11.083, 2.319, 1.318], [2.819, 3.656, 0.428], [6.845, 1.651, 0.525], [3.562, 9.631, 6.509], [5.099, 6.786, 6.068], [4.016, 11.561, 3.104], [1.665, 4.063, 11.94], [13.141, 1.429, 14.942], [8.415, 5.029, 12.22], [8.341, 3.15, 8.898], [14.396, 10.913, 2.884], [13.914, 5.614, 9.088], [4.271, 9.348, 13.567], [8.546, 8.734, 14.74], [6.55, 12.855, 13.831], [0.79, 11.021, 12.84], [9.64, 11.431, 11.457], [1.571, 1.287, 4.365], [6.547, 10.113, 7.031], [3.644, 0.828, 13.343], [0.298, 4.308, 1.341], [7.411, 1.212, 11.694], [9.002, 13.841, 1.955], [7.265, 0.582, 4.327], [13.197, 10.598, 13.992], [6.312, 10.666, 1.662], [4.599, 4.211, 2.47], [8.969, 7.3, 8.718], [12.088, 4.988, 3.958], [7.664, 12.057, 5.228], [12.924, 2.558, 5.702], [1.307, 11.385, 1.163], [6.299, 0.374, 7.016], [13.446, 13.097, 10.539], [2.713, 13.785, 8.758], [0.402, 7.9, 12.441], [2.407, 5.78, 7.519], [12.485, 8.583, 6.526], [0.541, 13.962, 13.382], [1.213, 2.156, 8.202], [4.938, 6.244, 14.276], [13.213, 13.427, 14.568], [10.339, 5.986, 6.505], [10.27, 10.281, 6.172], [10.083, 14.567, 8.094], [0.975, 9.896, 9.51], [13.709, 14.028, 2.884], [3.811, 3.255, 7.367], [0.412, 7.486, 15.212], [6.141, 4.16, 5.495], [10.543, 8.744, 2.733], [8.501, 4.983, 1.555], [13.69, 1.916, 11.277], [2.558, 14.322, 0.127], [3.519, 11.703, 12.085], [6.627, 9.077, 11.567]]}}, "run_times": ["melt and quench on a learned NEP in LAMMPS, and an anneal on PET-MAD-S 1.6, 6 runs (100 atoms): 1,069 to 1,105 s each on 4 vCPUs (AMD EPYC).", "r²SCAN+rVV10 relaxation in VASP, 6 runs (100 atoms): 1,199 to 2,163 s each on 16 vCPUs (AMD EPYC, Intel Xeon).", "r²SCAN response to a field in VASP, with no result, 3 runs: 84 to 145 s each on 16 vCPUs (Intel Xeon).", "r²SCAN+rVV10 elastic constants in VASP, 6 runs (100 atoms): 1,219 to 1,689 s each on 16 vCPUs (AMD EPYC, Intel Xeon).", "HSE06 levels in VASP, 4 runs (100 atoms): 248 to 299 s each on 16 vCPUs (AMD EPYC, Intel Xeon).", "r²SCAN optical spectrum in VASP, 4 runs (100 atoms): 468 to 819 s each on 16 vCPUs (AMD EPYC, Intel Xeon).", "r²SCAN response to a field in VASP (100 atoms): 2,135 s on 16 vCPUs (Intel Xeon).", "r²SCAN+rVV10 force constants in VASP (100 atoms): 508 s on 16 vCPUs (Intel Xeon)."]}